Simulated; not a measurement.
{"formula": "GdMnSbO6", "space_group": "P312", "property": "Mössbauer parameters", "of": {"nucleus": "155Gd"}, "method": {"name": "r²SCAN", "program": "dft", "known_error": "In our tests its isomer shifts missed 17 measured ones by 0.02 mm/s on average, of a range of 0.7."}, "notes": ["The parameters are for atoms at rest. Velocities are for the γ ray of 86.5 keV. They are calculated without the U, on the structure and in the magnetic order that r²SCAN+U gave. The coupling is eQVzz, for the ground level's tabulated quadrupole moment Q of +1270 mb (Stone, IAEA, INDC(NDS)-0833, 2021).", "The isomer shift is against a source in SmPd₃, from the density at the nucleus by a straight line that is fitted to the measured shifts of 17 sites. Thirteen of those sites are in closely related silicides, and none is in an oxide. In our tests on three metals, Vzz was 0.4 to 1.6 times the measured one.", "Spin–orbit coupling is left out, which can move the gradients at and beside Gd and Sb. In our tests it moved some heavy elements' by next to nothing, and Bi's in Bi₂Se₃ by over half.", "The gradients are those of the magnetic state, whose order, uneven filling of the orbitals or slight distortion can give a site a gradient or an asymmetry that the structure's symmetry forbids.", "The remaining notes are on the crystal's structure and ground state.", "In our tests on oxides, the gap in r²SCAN with a U missed measured ones by 0.5 eV on average, and was about as often too wide as too narrow.", "r²SCAN+U can choose the wrong magnetic order, or give one to a crystal that really has none."], "structure": {"cell": {"a": 5.093, "c": 4.969}, "sites": [["Gd", "1a", 0, 0, 0], ["Mn", "1d", "1/3", "2/3", 0.5], ["Sb", "1f", "2/3", "1/3", 0.5], ["O", "6l", 0.0108, 0.3714, 0.2841]], "relaxed_in": "r²SCAN+U (U = 1.7 eV on Mn)", "starting_structure": "a guess, made by putting other elements into another crystal's structure, and relaxing or resizing it with learned potentials"}, "values": {"sites": {"Gd": {"isomer_shift_mm_per_s": 0.54, "quadrupole_coupling_mm_per_s": -4.05, "Vzz_1e21_V_per_m2": -9.21, "asymmetry": 0.01, "Vzz_axis": "along c"}}}, "ground_state": {"method": "r²SCAN+U", "program": "dft", "energy_above_hull_meV_per_atom": 0, "magnetic_order": "antiferromagnetic"}, "notes_on_the_results": {"notes": ["No hyperfine field is given, since in our tests at Eu and Gd its contact part was 3 to 8 times the whole measured field."]}, "run_times": {"this_property": ["r²SCAN single point, 2 runs (18 atoms, spin-polarised): 11 s (45 k-points) and 25 s (180 k-points) on 16 vCPUs (AMD EPYC).", "r²SCAN single point with electric field gradients (18 atoms, 180 k-points, spin-polarised): 41 s on 16 vCPUs (AMD EPYC).", "Together these used 21 vCPU-minutes."]}}